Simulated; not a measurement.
{"formula": "ScCu2Ga", "space_group": "Fm-3m", "property": "surface energy and work function", "of": {"face": "(1 0 0)", "termination": "half a plane of Cu, with ScGa at 1.53 Å beneath it as cut"}, "method": {"name": "r²SCAN on a slab", "program": "dft", "known_error": "In our r²SCAN tests, work functions were 0.2 eV too low on average and up to 0.7 (37 faces of 16 crystals), and five elements' mean surface energies within 21% of measurement; compounds' are untested."}, "notes": ["The surface stress is rough: in our test on one face of a metal, it went from 0.8 to 1.9 N/m with the mesh and the thickness.", "The cut leaves half of one plane on each side, and a face that ends in a whole plane can have very different values.", "The cut breaks 21.3 Cu–Cu (3.07 Å), 21.3 Cu–Ga (2.66 Å), 21.3 Sc–Cu (2.66 Å) and 10.6 Sc–Ga (3.07 Å) bonds per nm², for the two new faces together.", "The slab is bare and stoichiometric. A learned potential (PET-OMat) chose its cut and starting positions, from which r²SCAN relaxed it. A reconstruction may have been missed, and no other thickness was tried."], "structure": {"cell": {"a": 6.132}, "sites": [["Sc", "4a", 0, 0, 0], ["Cu", "8c", 0.25, 0.25, 0.25], ["Ga", "4b", 0.5, 0.5, 0.5]], "relaxed_in": "r²SCAN", "starting_structure": "a measured one from the Crystallography Open Database", "slab": {"atoms": 40, "thickness_A": 15.3, "surface_cell": {"a": 4.34, "b": 8.67, "gamma": 90.0}}}, "values": {"surface_energy_J_per_m2": 1.7, "work_function_eV": 4.21, "tensile_surface_stress_averaged_over_directions_N_per_m": 1.4, "outer_atoms_move_out_from_slab_middle_A": {"Cu": {"least": -0.27, "greatest": -0.16}}}, "ground_state": {"method": "r²SCAN", "program": "dft", "energy_above_hull_meV_per_atom": 21, "magnetic_order": "none"}, "notes_on_the_results": {"notes": ["Another cut of this face gives 1.71 J/m², as the mean of its two sides."]}, "run_times": {"this_property": ["The learned potential PET-OMat, first guess at the structure, which DFT may not use (4 atoms): 9 s on 4 vCPUs (AMD EPYC).", "The learned potential PET-OMat, screening and relaxations of candidate slabs, 3 runs (at most 112 atoms): from 31 s (1 face) to 2.5 min (8 faces) on 16 vCPUs, summing to 3.6 min.", "r²SCAN relaxation in a fixed cell, 4 runs (cell with vacuum): from 16 s (16 atoms, 81 k-points, 5 steps) to 41 s (40 atoms, 45 k-points, 5 steps) on 16 vCPUs (AMD EPYC), summing to 1.9 min.", "r²SCAN single point, 4 runs: from 22 s (20 atoms, 169 k-points, cell with vacuum) to 58 s (40 atoms, 91 k-points, cell with vacuum) on 16 vCPUs (AMD EPYC), summing to 2.5 min.", "r²SCAN single point, 4 runs: from 19 s (4 atoms, 3,211 k-points) to 63 s (4 atoms, 3,510 k-points) on 4 vCPUs, summing to 2.5 min.", "Together these used 2.3 vCPU-hours.", "These runs were for 4 cuts of its faces together."]}}